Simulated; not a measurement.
{"formula": "Ag5BiF8", "space_group": "I-4", "property": "band gap under pressure", "method": {"name": "r²SCAN, from cells of slightly less and more volume with the shape and atoms relaxed, at 0 K", "program": "dft", "known_error": "In our tests of r²SCAN on nine mostly stiff crystals without moments, the gap's dE/d ln V was on average 1.0 eV from the measured one and its dE/dP 7 meV per GPa, though a soft crystal's error per GPa can be many times that."}, "notes": ["The slopes leave out spin–orbit coupling, which can change them.", "The remaining notes are on the crystal's structure and ground state.", "r²SCAN puts Cu's and Ag's filled d levels too high, so such a compound's gap is typically 1 to 2 eV too narrow, and can close."], "caution": "Some of these results are doubtful; see the notes after them.", "values": {"gap_slope_with_pressure_meV_per_GPa": null, "gap_slope_with_log_volume_eV": null, "least_direct_gap_slope_with_log_volume_eV": -0.58, "hydrostatic_bulk_modulus_GPa": 60.8}, "structure": {"cell": {"a": 7.301, "c": 7.365}, "sites": [["Ag", "2a", 0, 0, 0], ["Ag", "8g", 0.0927, 0.2504, 0.6635], ["Bi", "2c", 0, 0.5, 0.25], ["F", "8g", 0.0478, 0.3214, 0.9834], ["F", "8g", 0.0706, 0.2009, 0.3345]], "relaxed_in": "r²SCAN", "starting_structure": "a guess, made by putting other elements into another crystal's structure, and relaxing or resizing it with learned potentials"}, "ground_state": {"method": "r²SCAN", "program": "dft", "energy_above_hull_meV_per_atom": 1, "band_gap_eV": 2.1, "band_gap_with_spin_orbit_eV": 2.07, "magnetic_order": "none"}, "notes_on_the_results": {"notes": ["With 2% less and more volume (steps of 0.02 in ln V), and the shape and atoms relaxed, the pressure changes by +1.38 and −1.05 GPa, which is a bulk modulus of 60.8 GPa. Each 1% of volume changes a by 0.42% and c by 0.16%.", "The r²SCAN gap changes by +16 meV when squeezed and by −25 meV when stretched. Those make no single slope. The squeezed side alone gives a dE/d ln V of −0.81 eV and the stretched side −1.27, and neither counts as a result.", "The least direct gap changes by +8 meV when squeezed and by −15 meV when stretched, so its dE/d ln V is −0.58 eV and its dE/dP is 9.5 meV per GPa. The two sides differ, so that slope is rough.", "Its elastic constants didn't settle whether the structure is mechanically stable, and these results are for it with its symmetry kept.", "A slope of under 1 eV in the volume is within the method's error, so even its sign is unsure."]}, "run_times": {"this_property": ["r²SCAN relaxation in a fixed cell, 7 runs (14 atoms, 192 k-points): from 10 s (1 step) to 20 s (4 steps) on 16 vCPUs (AMD EPYC), summing to 1.8 min.", "r²SCAN single point with band energies, 3 runs (14 atoms, bands at 28 k-points): from 14 s (45 k-points) to 21 s (4×4×4 k-mesh) on 4 vCPUs (AMD EPYC), summing to 56 s.", "Together these used 32 vCPU-minutes."]}}